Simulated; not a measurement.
{"series": "Adatoms on Pt(111) with a quarter monolayer of N", "what_changes": "the adatom", "about": "These values are gathered from the members' own records, and the series may have further members that aren't given here. A pair of members is compared in the methods that have both. The methods disagree on it if two put it in opposite orders, each by more than any stated margin, and it's otherwise too close to tell if one is within that margin. Signs are counted likewise. A percentage is null where the mean size is within the margin. Agreement between methods doesn't show that they're right.", "quantities": [{"quantity": "barrier for hopping, in the easiest direction, in eV", "methods_and_checks": ["Plane-wave PAW in the DFT code. Sites and paths were searched on a learned potential that was corrected to each member's first method, and were converged in every semilocal one, while any hybrid's values are single points. A barrier for hopping is the highest saddle on the lowest route that was found from the adatom's lowest site to a copy of it, less that site's energy. On flat faces, mostly of metals, r²SCAN+rVV10's barriers have a median error of 26% against 87 measurements, which misses our mark of 20%. No strained, capped, alloyed or partly covered metal was among them."], "members": [{"member": "Co", "note": "Its own record lists a doubt.", "r²SCAN+rVV10": 0.582, "PBEsol": 0.404, "RPBE": 0.45}, {"member": "Cu", "note": "Its own record lists a doubt.", "r²SCAN+rVV10": 0.322, "PBEsol": 0.328, "RPBE": 0.188}, {"member": "Pt", "note": "Its own record lists a doubt.", "r²SCAN+rVV10": 0.388, "PBEsol": 0.475, "RPBE": 0.279}], "agreement": {"margin": 0.02, "all methods": {"on_each_member's_sign": {"agree": 3, "disagree": 0}, "on_each_pair's_order": {"agree": 2, "disagree": 1}}, "PBEsol against r²SCAN+rVV10": {"on_each_member's_sign": {"agree": 3, "disagree": 0}, "on_each_pair's_order": {"agree": 2, "disagree": 1}, "mean_difference": -0.0283, "mean_absolute_difference_as_percent_of_the_mean_size": 21.0, "mean_absolute_difference_in_changes_between_members_as_percent_of_their_mean_size": 101.9}, "RPBE against r²SCAN+rVV10": {"on_each_member's_sign": {"agree": 3, "disagree": 0}, "on_each_pair's_order": {"agree": 3, "disagree": 0}, "mean_difference": -0.125, "mean_absolute_difference_as_percent_of_the_mean_size": 29.0, "mean_absolute_difference_in_changes_between_members_as_percent_of_their_mean_size": 9.6}}}, {"quantity": "adsorption energy, in eV", "methods_and_checks": ["Plane-wave PAW in the DFT code. Sites and paths were searched on a learned potential that was corrected to each member's first method, and were converged in every semilocal one, while any hybrid's values are single points. An adsorption energy is from the clean slab and the free atom, and is negative where the atom binds. Against 26 measured adsorption energies of metal atoms, nearly all on metals, r²SCAN+rVV10's median error is 26% (0.53 eV; always guessing the measured median gives 15%), and it binds too strongly in 21. That misses our mark of 10%."], "members": [{"member": "Co", "note": "Its own record lists a doubt.", "r²SCAN+rVV10": -3.919, "PBEsol": -4.337, "RPBE": -3.14}, {"member": "Cu", "note": "Its own record lists a doubt.", "r²SCAN+rVV10": -3.356, "PBEsol": -3.219, "RPBE": -2.317}, {"member": "Mo", "note": "Its own record lists a doubt, and the adatom is only metastable on the surface. A rearranged structure has an adsorption energy of -5.23 eV in r²SCAN+rVV10.", "r²SCAN+rVV10": -4.95, "PBEsol": -5.859, "RPBE": -4.813}, {"member": "Ru", "note": "Its own record lists a doubt, and the adatom is only metastable on the surface.", "r²SCAN+rVV10": -4.74, "PBEsol": -5.646, "RPBE": -4.392}, {"member": "W", "note": "Its own record lists a doubt, and the adatom is only metastable on the surface. A rearranged structure has an adsorption energy of -8.01 eV in r²SCAN+rVV10.", "r²SCAN+rVV10": -6.978, "PBEsol": -7.534, "RPBE": -6.335}, {"member": "Pt", "note": "Its own record lists a doubt.", "r²SCAN+rVV10": -4.086, "PBEsol": -4.325, "RPBE": -3.145}], "agreement": {"margin": 0.02, "all methods": {"on_each_member's_sign": {"agree": 6, "disagree": 0}, "on_each_pair's_order": {"agree": 14, "disagree": 0, "too_close_to_tell": 1}}, "PBEsol against r²SCAN+rVV10": {"on_each_member's_sign": {"agree": 6, "disagree": 0}, "on_each_pair's_order": {"agree": 14, "disagree": 0, "too_close_to_tell": 1}, "mean_difference": -0.482, "mean_absolute_difference_as_percent_of_the_mean_size": 11.3, "mean_absolute_difference_in_changes_between_members_as_percent_of_their_mean_size": 33.7}, "RPBE against r²SCAN+rVV10": {"on_each_member's_sign": {"agree": 6, "disagree": 0}, "on_each_pair's_order": {"agree": 14, "disagree": 0, "too_close_to_tell": 1}, "mean_difference": 0.648, "mean_absolute_difference_as_percent_of_the_mean_size": 13.9, "mean_absolute_difference_in_changes_between_members_as_percent_of_their_mean_size": 29.4}}}]}